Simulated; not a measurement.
{"material": "amorphous SiO₂/largely crystalline HfO₂ with an oxide layer of 75% Pm and 25% Mg", "family": "dipole layers between amorphous silica and largely crystalline hafnia", "design": {"dopant": "Pm", "codopant": "Mg", "share": 25}, "added_cations_1e14_per_cm2": {"Mg": 1.81, "Pm": 5.44}, "method": "Learned potentials made this structure. NEP89 quenched the two films, and PET-MAD relaxed them, and then, with every mass set to 25 u, melted the middle of the stack at 5000 K, held it at 3200 K for 4.5 ps, cooled it to 1400 K in 9 ps and then to 100 K, and relaxed it. r²SCAN in our DFT code at 500 eV (PAW, Γ point, dipole correction) then relaxed it for up to 12 steps, towards 0.12 eV/Å. Atoms tagged 0 stayed where the potentials put them, and those tagged 2 moved as one body. The undoped stacks' and crystalline oxides' values were calculated beforehand in our DFT code, with the same PAW files. A threshold shift is the vacuum step of a blank, which is the same stack with a layer of HfO₂, less this stack's. The learned potential is poor for open 4f shells, so it melted La in place of Pm, and only the DFT relaxation tells the two apart. There Pm is trivalent, with its 4f electrons held in the core, so their levels are left out of the gap.", "check_against_measurements": "This method missed its check: for six elements, differences between mean shifts were 0.32 V off, where 0.25 was allowed and predicting no change gives 0.44. That supports a large change's direction, and not its size. The other quantities are unchecked. No measured shift was compared for Pm.", "limits": "There is no silicon channel, gate metal or fixed charge, and the layer was put at the interface by hand. The potentials have no explicit long-range electrostatics. PET-MAD's energies favour large dipoles more than r²SCAN's do, so it probably exaggerates differences between layers. The slab's free faces can set its gap. The melt's height is fixed by an assumed volume for each oxide, which the added thickness mostly repeats.", "note": "This is one small glass. Its step scatters from glass to glass by 0.6 to 1.2 V, depending on the layer, so only the mean of many is a prediction. A state's shares are as our DFT code divides it among the atoms, and another division would give other shares.", "caution": "Some of these results are doubtful; see the notes after them.", "zero_of_the_shifts": "The blank only adds HfO₂ to HfO₂, which should shift nothing, yet its vacuum step lies 0.26 ± 0.05 V from that of the stack with no layer, for an unknown cause. So the zero of these shifts is unsure by about that much, and those from the blank were mostly more negative than the measured ones.", "threshold_shift_of_all_cells_V": {"mean": -0.619, "standard_error": 0.078, "cells": 128, "mean_from_the_stack_with_no_layer": -0.355}, "r2SCAN": {"vacuum_step_hafnia_less_silica_eV": -1.194, "slab_gap_eV": 4.048, "highest_filled_state_shares": {"O": 0.94, "Si": 0.0, "Hf": 0.01, "Pm": 0.05, "Mg": 0.0}, "lowest_empty_state_shares": {"O": 0.4, "Si": 0.0, "Hf": 0.6, "Pm": 0.0, "Mg": 0.0}, "threshold_shift_V": -0.158, "largest_force_left_eV_per_angstrom": 0.074, "dopants": {"Mg": {"effective_coordination_number": 4.63, "oxygen_bond_angstrom": 2.038, "share_of_its_oxygens_on_Si": 0.4, "share_of_its_oxygens_on_Hf": 0.8}, "Pm": {"effective_coordination_number": 5.52, "oxygen_bond_angstrom": 2.385, "share_of_its_oxygens_on_Si": 0.44, "share_of_its_oxygens_on_Hf": 0.56}}, "Si_O_Si_bridges": 42, "oxygens_on_one_Si": 12, "O_O_bonds": 0}, "structure_from_the_learned_potentials": {"cell_angstrom": [10.5, 10.5, 29.0], "elements": "O O O O Si O O Si O Si O Si O O O O O Si Si O O Si Si Si O Si O O O Si O O O Si Si O O O Si O Si O O Si O Si O O Si O O O O O Si O O O O O O Si O Si Si O O O Si O O Si O O Hf O O O O O Hf O Hf Hf O O O Hf Hf O Hf Hf O O Hf Hf O O O O O O O O O Hf O O Hf Hf O O O O O O O Hf O O O Hf Hf Hf O Hf Hf O O O Hf O O O Hf O O O Hf O Hf O Hf O O Pm O O O Pm Pm O O O O Pm O O Mg Pm Mg Pm O", "tags": "1110101011001110101010100111111101010000011100000000000110011100111100011122121222121121222221111111221212212122121121211121112222122112211121221111111111111111111", "positions_angstrom": [[0.476, 5.024, 13.833], [7.626, 7.73, 10.054], [9.997, 0.29, 11.883], [5.884, 2.443, 5.569], [0.731, 0.2, 10.873], [0.564, 1.267, 5.484], [8.746, 0.216, 14.32], [8.22, 1.629, 8.369], [9.184, 6.061, 8.984], [1.759, 5.393, 10.07], [4.979, 0.571, 7.335], [3.121, 4.092, 7.752], [6.708, 8.68, 12.289], [0.647, 9.365, 9.911], [8.135, 4.337, 10.478], [8.508, 2.124, 5.33], [1.811, 2.05, 13.641], [9.2, 8.319, 5.946], [1.623, 8.362, 9.068], [8.0, 7.351, 5.34], [5.359, 0.574, 10.017], [5.835, 0.018, 8.588], [6.455, 7.426, 11.259], [1.862, 1.843, 8.846], [3.276, 1.653, 5.7], [4.504, 7.971, 9.032], [8.182, 1.895, 9.957], [3.033, 4.914, 9.182], [0.417, 4.442, 9.941], [0.691, 6.02, 12.57], [6.568, 6.164, 12.25], [1.348, 6.881, 9.624], [7.012, 6.582, 7.617], [9.479, 5.175, 10.261], [3.934, 6.487, 6.239], [3.152, 8.78, 9.421], [9.583, 1.3, 7.566], [5.411, 6.386, 5.545], [4.66, 1.943, 6.519], [0.157, 7.94, 5.297], [6.974, 6.236, 6.016], [3.313, 10.345, 14.066], [3.228, 2.048, 9.766], [7.399, 2.967, 10.925], [1.915, 0.639, 7.755], [9.534, 1.0, 5.962], [1.792, 3.168, 7.884], [2.84, 7.321, 5.38], [8.152, 7.243, 8.578], [7.395, 0.229, 8.181], [2.162, 9.77, 5.494], [4.149, 7.168, 7.681], [7.429, 4.682, 5.698], [3.195, 5.057, 6.464], [1.643, 8.293, 5.877], [4.135, 1.618, 12.217], [5.063, 7.265, 10.379], [9.048, 9.944, 5.695], [7.467, 2.858, 7.611], [8.061, 3.459, 15.213], [5.761, 2.996, 10.678], [9.097, 4.002, 16.316], [4.41, 3.12, 7.608], [1.981, 0.748, 6.109], [4.576, 1.844, 10.671], [0.709, 1.518, 9.91], [5.689, 8.938, 8.562], [2.089, 0.138, 11.742], [7.337, 3.072, 6.003], [9.196, 7.953, 7.549], [1.437, 8.235, 7.474], [2.807, 0.962, 12.965], [7.6, 8.479, 20.108], [3.974, 8.783, 19.895], [2.221, 0.505, 23.275], [0.469, 6.904, 23.699], [5.328, 0.6, 18.343], [2.224, 9.752, 21.691], [9.333, 8.273, 17.786], [5.722, 9.759, 21.687], [9.22, 0.506, 23.273], [5.722, 7.232, 21.888], [9.125, 9.772, 19.471], [5.721, 0.509, 23.272], [7.562, 5.718, 18.864], [9.084, 5.634, 16.434], [5.721, 1.982, 21.882], [9.098, 9.758, 16.0], [7.472, 8.346, 22.171], [7.472, 4.464, 23.644], [5.721, 5.758, 23.276], [0.473, 3.091, 22.173], [3.972, 4.463, 23.648], [0.455, 3.358, 19.98], [7.514, 7.13, 17.202], [2.602, 10.02, 15.93], [4.76, 5.779, 18.298], [0.693, 7.498, 13.174], [6.482, 6.542, 15.62], [0.281, 0.433, 19.602], [0.471, 4.461, 23.644], [9.222, 7.227, 21.878], [0.642, 10.291, 16.012], [7.474, 6.906, 23.698], [7.527, 0.47, 19.78], [7.472, 3.096, 22.17], [2.221, 7.224, 21.885], [8.934, 0.512, 17.649], [3.97, 8.344, 22.175], [9.096, 4.512, 19.567], [7.472, 9.714, 23.646], [0.47, 9.711, 23.642], [7.473, 3.325, 20.079], [2.221, 1.974, 21.883], [4.302, 4.322, 14.542], [3.991, 8.494, 16.178], [3.969, 6.904, 23.703], [5.815, 4.561, 19.406], [9.222, 1.978, 21.883], [0.452, 8.452, 20.01], [3.957, 3.539, 19.95], [2.092, 4.616, 19.498], [3.971, 3.095, 22.173], [3.994, 7.595, 18.068], [9.187, 8.065, 14.853], [2.023, 9.883, 19.688], [2.221, 5.755, 23.276], [5.721, 4.51, 21.689], [3.971, 1.654, 23.699], [3.973, 9.713, 23.648], [4.05, 2.126, 18.154], [7.47, 1.656, 23.696], [9.219, 9.755, 21.688], [3.051, 1.331, 16.543], [5.973, 9.67, 19.586], [9.222, 4.504, 21.687], [0.471, 1.653, 23.702], [5.826, 3.173, 17.999], [0.715, 7.304, 18.09], [2.45, 6.551, 19.026], [9.221, 5.757, 23.27], [8.905, 3.351, 17.854], [0.472, 8.341, 22.17], [2.224, 4.503, 21.692], [2.149, 8.947, 17.88], [5.793, 8.482, 14.626], [7.686, 2.784, 12.491], [2.388, 3.627, 17.792], [7.192, 9.035, 16.265], [9.178, 8.753, 12.661], [6.353, 4.57, 13.932], [0.149, 5.651, 19.047], [2.717, 1.14, 19.226], [0.006, 3.253, 15.889], [5.936, 8.105, 18.238], [2.309, 4.061, 15.21], [9.805, 6.022, 11.631], [1.324, 6.591, 16.383], [7.373, 1.882, 18.43], [0.558, 1.84, 17.818], [10.41, 6.583, 15.066], [9.674, 2.161, 13.642], [1.983, 5.499, 11.684]]}, "structure_after_r2SCAN": {"cell_angstrom": [10.5, 10.5, 29.0], "elements": "O O O O Si O O Si O Si O Si O O O O O Si Si O O Si Si Si O Si O O O Si O O O Si Si O O O Si O Si O O Si O Si O O Si O O O O O Si O O O O O O Si O Si Si O O O Si O O Si O O Hf O O O O O Hf O Hf Hf O O O Hf Hf O Hf Hf O O Hf Hf O O O O O O O O O Hf O O Hf Hf O O O O O O O Hf O O O Hf Hf Hf O Hf Hf O O O Hf O O O Hf O O O Hf O Hf O Hf O O Pm O O O Pm Pm O O O O Pm O O Mg Pm Mg Pm O", "tags": "1110101011001110101010100111111101010000011100000000000110011100111100011122121222121121222221111111221212212122121121211121112222122112211121221111111111111111111", "positions_angstrom": [[0.43, 4.859, 13.608], [7.637, 7.622, 10.094], [9.955, 0.153, 11.783], [5.884, 2.443, 5.569], [0.684, 0.136, 10.766], [0.564, 1.267, 5.484], [8.691, -0.161, 14.103], [8.22, 1.629, 8.369], [9.168, 6.012, 8.912], [1.766, 5.365, 10.035], [4.979, 0.571, 7.335], [3.121, 4.092, 7.752], [6.728, 8.564, 12.252], [0.573, 9.301, 9.82], [8.128, 4.364, 10.523], [8.508, 2.124, 5.33], [1.694, 1.855, 13.488], [9.2, 8.319, 5.946], [1.622, 8.321, 9.056], [8.0, 7.351, 5.34], [5.363, 0.582, 10.008], [5.835, 0.018, 8.588], [6.419, 7.296, 11.27], [1.862, 1.843, 8.846], [3.276, 1.653, 5.7], [4.502, 7.95, 9.039], [8.193, 1.917, 9.942], [3.057, 4.9, 9.176], [0.414, 4.416, 9.934], [0.722, 5.995, 12.491], [6.4, 6.084, 12.35], [1.327, 6.829, 9.555], [7.012, 6.582, 7.617], [9.481, 5.173, 10.216], [3.934, 6.487, 6.239], [3.143, 8.734, 9.446], [9.583, 1.3, 7.566], [5.411, 6.386, 5.545], [4.66, 1.943, 6.519], [0.157, 7.94, 5.297], [6.974, 6.236, 6.016], [3.211, 10.089, 13.8], [3.222, 2.057, 9.752], [7.383, 2.971, 10.894], [1.915, 0.639, 7.755], [9.534, 1.0, 5.962], [1.792, 3.168, 7.884], [2.84, 7.321, 5.38], [8.152, 7.243, 8.578], [7.395, 0.229, 8.181], [2.162, 9.77, 5.494], [4.149, 7.168, 7.681], [7.429, 4.682, 5.698], [3.195, 5.057, 6.464], [1.643, 8.293, 5.877], [4.09, 1.557, 12.18], [5.067, 7.172, 10.343], [9.048, 9.944, 5.695], [7.467, 2.858, 7.611], [7.954, 3.063, 15.02], [5.741, 3.003, 10.66], [9.07, 3.547, 16.059], [4.41, 3.12, 7.608], [1.981, 0.748, 6.109], [4.562, 1.837, 10.66], [0.67, 1.497, 9.863], [5.688, 8.935, 8.6], [2.084, 0.055, 11.539], [7.337, 3.072, 6.003], [9.196, 7.953, 7.549], [1.437, 8.235, 7.474], [2.749, 0.815, 12.826], [7.577, 7.895, 19.685], [3.897, 8.171, 19.553], [2.175, -0.084, 22.886], [0.422, 6.315, 23.31], [5.038, -0.112, 17.99], [2.178, 9.163, 21.302], [9.348, 7.764, 17.447], [5.676, 9.17, 21.298], [9.174, -0.082, 22.884], [5.675, 6.643, 21.499], [9.069, 9.256, 19.107], [5.675, -0.08, 22.883], [7.492, 5.14, 18.574], [9.099, 5.171, 16.246], [5.675, 1.393, 21.493], [9.032, 9.301, 15.73], [7.426, 7.757, 21.782], [7.426, 3.875, 23.255], [5.675, 5.17, 22.887], [0.426, 2.503, 21.784], [3.926, 3.874, 23.259], [0.409, 2.764, 19.588], [7.498, 6.637, 17.046], [2.532, 9.419, 15.544], [4.695, 5.138, 17.89], [0.724, 7.446, 13.153], [6.524, 5.996, 15.454], [0.243, -0.144, 19.199], [0.425, 3.873, 23.256], [9.176, 6.638, 21.49], [0.573, 9.695, 15.715], [7.428, 6.317, 23.309], [7.411, -0.107, 19.343], [7.426, 2.507, 21.782], [2.175, 6.636, 21.496], [8.929, 0.078, 17.32], [3.924, 7.755, 21.786], [9.061, 3.968, 19.231], [7.425, 9.125, 23.257], [0.424, 9.122, 23.253], [7.446, 2.738, 19.705], [2.175, 1.386, 21.495], [4.22, 3.904, 14.464], [3.981, 7.913, 15.75], [3.923, 6.316, 23.314], [5.749, 3.941, 19.009], [9.176, 1.389, 21.495], [0.444, 7.901, 19.646], [3.901, 2.946, 19.559], [2.038, 4.022, 19.126], [3.924, 2.506, 21.784], [3.92, 6.968, 17.651], [8.918, 7.629, 14.504], [2.012, 9.349, 19.303], [2.175, 5.166, 22.888], [5.674, 3.921, 21.3], [3.924, 1.066, 23.31], [3.926, 9.124, 23.259], [3.958, 1.52, 17.77], [7.424, 1.067, 23.308], [9.173, 9.166, 21.299], [2.852, 0.706, 16.279], [5.875, 9.07, 19.2], [9.176, 3.915, 21.298], [0.425, 1.064, 23.314], [5.792, 2.5, 17.654], [0.692, 6.747, 17.811], [2.422, 5.952, 18.68], [9.175, 5.169, 22.882], [8.938, 2.814, 17.543], [0.426, 7.752, 21.781], [2.177, 3.915, 21.303], [2.138, 8.357, 17.522], [5.948, 7.907, 14.428], [7.661, 2.683, 12.436], [2.28, 3.093, 17.377], [7.154, 8.573, 16.174], [9.162, 8.573, 12.466], [6.249, 4.238, 13.885], [0.116, 5.115, 18.78], [2.568, 0.671, 18.891], [-0.06, 2.786, 15.54], [5.816, 7.456, 17.946], [2.138, 3.81, 14.984], [9.84, 6.112, 11.524], [1.306, 6.042, 16.08], [7.45, 1.383, 18.076], [0.574, 1.29, 17.456], [10.246, 6.247, 14.892], [9.551, 1.809, 13.497], [2.035, 5.513, 11.628]]}, "notes_on_the_results": {"known_limit": "Where our DFT code holds a lanthanide's 4f shell in the core, it uses pslibrary's PAW files with an added f projector. That projector was set by agreement with VASP, so a repeat in VASP isn't wholly independent. "}, "run_times": ["melt and quench of 2 cells with the learned potential PET-MAD, 64 runs (163 atoms): 2,687 to 6,973 s each on 4 vCPUs (AMD EPYC, Intel Xeon).", "r²SCAN relaxation in our DFT code, 128 runs (163 atoms): 160 to 1,145 s each on 16 vCPUs (AMD EPYC, Intel Xeon).", "HSE06 single point in our DFT code, 4 runs (163 atoms): 549 to 961 s each on 16 vCPUs (AMD EPYC, Intel Xeon)."]}